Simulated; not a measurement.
{"material": "amorphous SiO₂/largely crystalline HfO₂ with an oxide layer of 50% W and 50% Yb, at 10.9×10¹⁴ cations/cm²", "family": "thinner and thicker dipole layers between amorphous silica and largely crystalline hafnia", "design": {"dopant": "Yb", "codopant": "W", "share": 50, "cations": 12}, "added_cations_1e14_per_cm2": {"W": 5.44, "Yb": 5.44}, "method": "Learned potentials made this structure. NEP89 quenched the two films, and PET-MAD relaxed them, and then, with every mass set to 25 u, melted the middle of the stack at 5000 K, held it at 3200 K for 4.5 ps, cooled it to 1400 K in 9 ps and then to 100 K, and relaxed it. r²SCAN in VASP at 420 eV (PAW, Γ point, dipole correction) then relaxed it for up to 12 steps, towards 0.12 eV/Å. Atoms tagged 0 stayed where the potentials put them, and those tagged 2 moved as one body. A threshold shift is the vacuum step of a blank, which is the same stack with a layer of HfO₂, less this stack's. The learned potential is poor for open 4f shells, so it melted Lu in place of Yb, and only the DFT relaxation tells the two apart. There Yb is trivalent, with its 4f electrons held in the core, so their levels are left out of the gap. Our DFT code has no PAW file of Eu, Gd or Yb with 4f in the core, so VASP calculated these cells. The undoped ones are our DFT code's. The blank's layer has as many cations as this one. What HSE06 adds to the blank is taken from a blank with eight. No cell was tested for whether bonds still join the silica to the hafnia.", "check_against_measurements": "At this dose the method failed its check. With La, Al and Y, mean shifts from the blank were 0.37 V off, where predicting no shift gives 0.29, though the three came out in the measured order. From the stack with no layer, which wasn't the check's zero, they were 0.20 V off. The measured values were interpolated or scaled from other doses, and the other elements and quantities are unchecked at this one. No measured shift was compared for W. No measured shift was compared for Yb.", "limits": "There is no silicon channel, gate metal or fixed charge, and the layer was put at the interface by hand. The potentials have no explicit long-range electrostatics. PET-MAD's energies favour large dipoles more than r²SCAN's do, so it probably exaggerates differences between layers. The slab's free faces can set its gap. The melt's height is fixed by an assumed volume for each oxide, which the added thickness mostly repeats.", "note": "This is one small glass. Its step scatters from glass to glass by 0.6 to 1.2 V, depending on the layer, so only the mean of many is a prediction. A state's shares are of its weight inside VASP's PAW spheres, and another division would give other shares.", "zero_of_the_shifts": "The blank only adds HfO₂ to HfO₂, which should shift nothing, yet its vacuum step lies 0.41 ± 0.05 V from that of the stack with no layer, for an unknown cause. So the zero of these shifts is unsure by about that much, and those from the blank were mostly more negative than the measured ones. This layer's mean shift is negative from the blank and positive from the stack with no layer, so the calculation doesn't show which way it moves a threshold.", "threshold_shift_of_all_cells_V": {"mean": -0.281, "standard_error": 0.092, "cells": 128, "mean_from_the_stack_with_no_layer": 0.129}, "r2SCAN": {"vacuum_step_hafnia_less_silica_eV": 1.146, "slab_gap_eV": 2.944, "highest_filled_state_shares": {"O": 0.91, "Si": 0.0, "Hf": 0.06, "Yb": 0.03, "W": 0.0}, "lowest_empty_state_shares": {"O": 0.23, "Si": 0.03, "Hf": 0.0, "Yb": 0.0, "W": 0.74}, "threshold_shift_V": -1.707, "largest_force_left_eV_per_angstrom": 0.194, "dopants": {"W": {"effective_coordination_number": 4.46, "oxygen_bond_angstrom": 1.841, "share_of_its_oxygens_on_Si": 0.32, "share_of_its_oxygens_on_Hf": 0.18}, "Yb": {"effective_coordination_number": 5.59, "oxygen_bond_angstrom": 2.233, "share_of_its_oxygens_on_Si": 0.17, "share_of_its_oxygens_on_Hf": 0.45}}, "Si_O_Si_bridges": 41, "oxygens_on_one_Si": 13, "O_O_bonds": 0}, "structure_from_the_learned_potentials": {"cell_angstrom": [10.5, 10.5, 32.0], "elements": "O O Si Si Si O O O Si O O Si O O Si O Si O Si Si O O O O O Si O Si O O O O Si O Si Si O O Si O O O O Si O O O O O O Si O O Si O O O O O O Si O Si O Si Si O O O Si Si O O O O O O O Hf O O Hf O Hf O Hf Hf O Hf O Hf Hf O O Hf O O O Hf O O O O O O Hf O O Hf O O Hf O O Hf O Hf O Hf O Hf Hf Hf O Hf O Hf O O O Hf O O O O O O O O O Hf O O Hf Yb W O W W O O O O Yb O O W W O O Yb O O O O O W O O O Yb O Yb O O O O O O O O O Yb", "tags": "111000111001100110111010000111100000001000100111101011110011111010111000221111211121221112211211222122211221112111112111122122111212121122111112111111111111111111111111111111111111111", "positions_angstrom": [[4.969, 9.512, 11.009], [9.256, 0.024, 11.181], [1.149, 8.113, 10.156], [5.177, 0.056, 7.042], [10.236, 8.836, 7.428], [8.065, 0.122, 8.742], [4.953, 5.586, 13.475], [1.078, 0.942, 10.697], [6.05, 2.88, 11.497], [1.141, 4.42, 7.822], [4.697, 5.555, 5.862], [4.041, 6.926, 13.945], [5.454, 2.723, 12.989], [2.021, 5.082, 5.457], [1.091, 3.98, 6.256], [2.2, 9.261, 9.762], [4.522, 9.585, 12.579], [6.965, 6.523, 7.005], [8.703, 9.757, 9.912], [4.89, 5.128, 9.643], [1.198, 6.667, 9.454], [5.476, 10.496, 8.605], [8.095, 6.568, 9.456], [4.266, 1.364, 6.643], [8.49, 2.088, 7.013], [3.159, 6.142, 5.988], [2.283, 10.496, 5.672], [5.09, 0.363, 10.12], [2.599, 6.805, 13.218], [1.318, 8.869, 14.289], [5.528, 6.606, 10.011], [9.384, 10.019, 6.632], [2.674, 8.983, 6.186], [4.204, 9.258, 6.763], [2.622, 1.268, 6.656], [8.585, 3.684, 6.669], [8.774, 4.814, 7.849], [2.877, 6.382, 7.575], [2.231, 0.435, 9.736], [6.706, 0.15, 6.436], [2.934, 7.616, 5.304], [1.292, 8.655, 7.017], [7.52, 4.761, 13.62], [8.154, 0.487, 7.164], [1.854, 2.555, 6.077], [7.564, 8.725, 10.395], [3.242, 4.988, 9.627], [7.68, 7.14, 17.173], [5.21, 4.03, 10.752], [9.471, 7.399, 7.236], [7.007, 7.168, 10.511], [7.084, 4.106, 6.078], [0.112, 6.575, 13.96], [10.424, 0.996, 11.839], [6.102, 1.465, 10.695], [10.11, 5.488, 16.413], [10.009, 3.853, 5.823], [5.543, 4.683, 8.226], [7.051, 6.792, 12.078], [0.773, 8.025, 11.707], [1.18, 7.615, 13.321], [9.587, 5.231, 11.744], [6.593, 6.049, 13.459], [2.164, 1.002, 8.215], [0.251, 5.236, 14.916], [2.068, 5.464, 8.638], [0.205, 0.545, 13.336], [3.625, 1.032, 10.238], [5.638, 0.102, 13.179], [8.352, 6.4, 7.868], [6.032, 5.204, 6.752], [10.206, 9.215, 9.009], [9.531, 3.328, 25.052], [2.025, 10.189, 24.433], [1.989, 1.585, 22.984], [5.361, 5.969, 17.758], [8.699, 1.745, 16.821], [2.367, 6.868, 20.753], [3.468, 8.589, 24.881], [9.93, 8.116, 19.586], [4.961, 6.895, 21.153], [8.821, 8.805, 21.159], [10.11, 8.672, 26.696], [6.097, 3.804, 23.839], [2.056, 1.594, 26.358], [3.237, 1.552, 24.695], [1.938, 2.444, 19.212], [5.236, 5.807, 23.857], [8.85, 5.249, 21.198], [4.285, 3.371, 24.848], [8.843, 1.409, 24.847], [0.74, 10.441, 22.682], [9.832, 0.04, 21.194], [6.967, 4.745, 25.592], [6.092, 10.489, 23.716], [5.157, 3.908, 22.146], [9.922, 7.022, 24.81], [7.369, 7.735, 26.623], [6.093, 6.609, 25.671], [6.932, 1.385, 21.555], [10.036, 10.164, 24.556], [1.661, 3.544, 24.558], [2.137, 8.64, 26.512], [6.987, 2.006, 24.217], [7.827, 9.728, 19.588], [0.782, 6.915, 26.271], [1.879, 6.804, 24.573], [4.662, 1.362, 22.99], [6.225, 7.448, 22.665], [2.698, 5.075, 22.71], [2.048, 5.019, 26.581], [5.054, 2.018, 21.145], [0.879, 0.507, 15.846], [3.231, 4.844, 18.945], [8.837, 1.84, 21.211], [7.758, 9.118, 22.958], [8.876, 5.232, 24.812], [7.991, 4.529, 23.003], [1.426, 3.392, 22.358], [0.45, 2.682, 20.729], [1.453, 6.937, 22.471], [3.18, 5.165, 24.872], [0.668, 3.377, 26.252], [5.485, 8.76, 17.109], [8.538, 8.532, 25.218], [10.052, 1.412, 26.54], [3.799, 8.864, 20.995], [0.099, 5.225, 22.24], [0.02, 8.348, 22.389], [7.536, 10.325, 25.216], [3.896, 5.192, 20.882], [10.072, 5.203, 26.593], [7.205, 10.493, 15.26], [5.553, 8.38, 24.434], [7.598, 6.868, 24.222], [1.953, 9.74, 21.184], [4.098, 6.755, 25.933], [4.464, 0.013, 25.119], [5.348, 3.969, 19.841], [0.83, 3.558, 18.023], [9.606, 7.038, 17.89], [5.452, 9.284, 22.101], [2.964, 3.105, 20.962], [0.844, 10.262, 26.146], [9.368, 0.585, 15.201], [5.954, 7.182, 16.582], [8.288, 3.588, 20.344], [4.975, 3.912, 18.01], [8.954, 3.92, 12.603], [9.035, 9.613, 17.095], [2.619, 1.892, 14.21], [9.986, 2.545, 11.854], [8.025, 2.002, 13.878], [4.199, 0.024, 18.034], [4.809, 8.142, 13.215], [9.021, 1.498, 19.181], [8.068, 0.297, 18.094], [2.151, 0.18, 14.634], [3.429, 10.296, 15.787], [1.088, 7.321, 17.686], [9.064, 3.497, 18.155], [7.814, 6.955, 21.346], [1.808, 4.832, 15.127], [4.152, 6.96, 15.542], [3.113, 8.172, 22.955], [9.967, 3.995, 14.203], [6.422, 1.282, 14.337], [7.572, 3.382, 11.434], [4.004, 2.32, 18.288], [4.386, 0.371, 20.243], [3.861, 3.551, 14.496], [3.052, 10.101, 12.874], [1.378, 9.046, 19.098], [1.902, 0.585, 18.582], [5.344, 2.143, 15.457], [3.47, 8.749, 19.017], [6.348, 0.649, 17.887], [9.803, 1.741, 23.033], [3.92, 4.265, 16.49], [9.322, 5.532, 19.136], [6.662, 3.632, 17.566], [6.684, 6.969, 14.789], [1.972, 5.35, 17.269]]}, "structure_after_r2SCAN": {"cell_angstrom": [10.5, 10.5, 32.0], "elements": "O O Si Si Si O O O Si O O Si O O Si O Si O Si Si O O O O O Si O Si O O O O Si O Si Si O O Si O O O O Si O O O O O O Si O O Si O O O O O O Si O Si O Si Si O O O Si Si O O O O O O O Hf O O Hf O Hf O Hf Hf O Hf O Hf Hf O O Hf O O O Hf O O O O O O Hf O O Hf O O Hf O O Hf O Hf O Hf O Hf Hf Hf O Hf O Hf O O O Hf O O O O O O O O O Hf O O Hf Yb W O W W O O O O Yb O O W W O O Yb O O O O O W O O O Yb O Yb O O O O O O O O O Yb", "tags": "111000111001100110111010000111100000001000100111101011110011111010111000221111211121221112211211222122211221112111112111122122111212121122111112111111111111111111111111111111111111111", "positions_angstrom": [[5.134, 9.557, 10.987], [9.295, 0.063, 11.174], [1.288, 8.091, 10.186], [5.177, 0.056, 7.042], [10.236, 8.836, 7.428], [8.065, 0.122, 8.742], [5.2, 5.654, 13.494], [1.126, 0.854, 10.616], [6.224, 2.976, 11.429], [1.141, 4.42, 7.822], [4.697, 5.555, 5.862], [4.356, 7.036, 13.996], [5.703, 2.818, 12.943], [2.021, 5.082, 5.457], [1.091, 3.98, 6.256], [2.301, 9.222, 9.672], [4.752, 9.618, 12.575], [6.965, 6.523, 7.005], [8.751, 9.776, 9.911], [4.915, 5.164, 9.649], [1.217, 6.67, 9.448], [5.476, 10.496, 8.605], [8.116, 6.573, 9.437], [4.266, 1.364, 6.643], [8.49, 2.088, 7.013], [3.159, 6.142, 5.988], [2.283, 10.496, 5.672], [5.176, 0.42, 10.12], [2.916, 6.997, 13.257], [1.429, 8.96, 14.326], [5.558, 6.646, 9.999], [9.384, 10.019, 6.632], [2.674, 8.983, 6.186], [4.204, 9.258, 6.763], [2.622, 1.268, 6.656], [8.585, 3.684, 6.669], [8.774, 4.814, 7.849], [2.877, 6.382, 7.575], [2.317, 0.396, 9.709], [6.706, 0.15, 6.436], [2.934, 7.616, 5.304], [1.292, 8.655, 7.017], [7.776, 4.764, 13.605], [8.154, 0.487, 7.164], [1.854, 2.555, 6.077], [7.632, 8.728, 10.392], [3.266, 5.014, 9.617], [8.189, 7.198, 17.035], [5.269, 4.085, 10.756], [9.471, 7.399, 7.236], [7.054, 7.187, 10.496], [7.084, 4.106, 6.078], [0.451, 6.554, 13.912], [10.512, 1.021, 11.768], [6.182, 1.568, 10.603], [10.532, 5.422, 16.308], [10.009, 3.853, 5.823], [5.543, 4.683, 8.226], [7.206, 6.74, 12.019], [1.001, 8.056, 11.738], [1.446, 7.697, 13.357], [9.766, 5.289, 11.649], [6.842, 6.046, 13.441], [2.164, 1.002, 8.215], [0.645, 5.185, 14.811], [2.068, 5.464, 8.638], [0.411, 0.608, 13.237], [3.686, 1.031, 10.226], [5.795, 0.234, 13.103], [8.352, 6.4, 7.868], [6.032, 5.204, 6.752], [10.206, 9.215, 9.009], [10.265, 3.382, 24.801], [2.759, 10.243, 24.182], [2.707, 1.644, 22.749], [5.803, 6.12, 17.74], [9.163, 1.855, 16.643], [3.076, 6.895, 20.553], [4.202, 8.643, 24.631], [10.537, 8.263, 19.318], [5.654, 6.954, 20.934], [9.532, 8.877, 20.989], [10.844, 8.726, 26.446], [6.831, 3.85, 23.598], [2.79, 1.648, 26.107], [3.971, 1.606, 24.444], [2.631, 2.646, 19.021], [5.97, 5.858, 23.615], [9.561, 5.313, 20.993], [5.019, 3.425, 24.597], [9.576, 1.464, 24.596], [1.463, 10.523, 22.457], [10.548, 0.106, 20.971], [7.7, 4.799, 25.342], [6.818, 10.522, 23.497], [5.882, 3.957, 21.906], [10.656, 7.076, 24.56], [8.102, 7.789, 26.372], [6.827, 6.663, 25.42], [7.645, 1.526, 21.253], [10.77, 10.218, 24.306], [2.394, 3.598, 24.308], [2.871, 8.694, 26.261], [7.729, 2.057, 23.959], [8.447, 9.83, 19.474], [1.516, 6.969, 26.021], [2.613, 6.858, 24.322], [5.4, 1.416, 22.764], [6.927, 7.5, 22.425], [3.416, 5.143, 22.492], [2.782, 5.074, 26.33], [5.738, 2.066, 20.942], [1.207, 0.654, 15.787], [3.697, 4.788, 18.813], [9.567, 1.927, 20.978], [8.464, 9.195, 22.73], [9.609, 5.286, 24.562], [8.715, 4.579, 22.767], [2.152, 3.461, 22.155], [1.162, 2.801, 20.523], [2.162, 6.995, 22.261], [3.913, 5.219, 24.622], [1.402, 3.431, 26.002], [6.056, 8.928, 16.994], [9.272, 8.586, 24.967], [10.786, 1.466, 26.289], [4.493, 8.924, 20.773], [0.808, 5.296, 22.029], [0.724, 8.396, 22.143], [8.269, 10.379, 24.965], [4.568, 5.272, 20.683], [10.806, 5.257, 26.342], [7.518, 10.538, 15.084], [6.286, 8.434, 24.184], [8.327, 6.933, 23.976], [2.641, 9.79, 20.968], [4.832, 6.81, 25.682], [5.197, 0.067, 24.869], [6.026, 4.187, 19.59], [1.458, 3.642, 17.794], [10.17, 7.135, 17.719], [6.161, 9.336, 21.876], [3.697, 3.157, 20.792], [1.578, 10.316, 25.895], [9.697, 0.611, 15.087], [6.439, 7.296, 16.533], [9.031, 3.666, 20.102], [5.586, 4.032, 17.804], [9.161, 3.952, 12.519], [9.448, 9.704, 16.869], [2.967, 1.9, 14.077], [10.135, 2.58, 11.671], [8.3, 2.086, 13.702], [4.781, 0.159, 17.895], [5.158, 8.217, 13.228], [9.759, 1.57, 18.96], [8.631, 0.408, 17.996], [2.456, 0.224, 14.586], [3.773, 10.301, 15.684], [1.617, 7.406, 17.422], [9.768, 3.609, 17.918], [8.538, 7.025, 21.135], [2.224, 4.81, 14.96], [4.51, 7.098, 15.582], [3.826, 8.235, 22.716], [10.318, 4.004, 14.031], [6.702, 1.363, 14.239], [7.73, 3.503, 11.303], [4.689, 2.416, 18.132], [5.068, 0.403, 20.061], [4.142, 3.609, 14.419], [3.232, 10.008, 12.828], [1.983, 9.234, 18.901], [2.6, 0.762, 18.424], [5.656, 2.189, 15.42], [4.04, 8.849, 18.813], [6.915, 0.829, 17.824], [10.532, 1.803, 22.79], [4.443, 4.429, 16.326], [10.008, 5.644, 18.96], [7.246, 3.819, 17.25], [7.038, 7.011, 14.713], [2.568, 5.475, 17.113]]}, "run_times": ["melt and quench of 2 cells with the learned potential PET-MAD, 64 runs (183 atoms): 2,363 to 5,221 s each on 4 vCPUs (AMD EPYC, Intel Xeon).", "r²SCAN relaxation in VASP, 128 runs (183 atoms): 1,918 to 6,652 s each on 16 vCPUs (AMD EPYC, Intel Xeon).", "HSE06 single point in VASP, 4 runs (183 atoms): 1,917 to 3,871 s each on 16 vCPUs (AMD EPYC)."]}